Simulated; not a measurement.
{"formula": "Ba5Sr4In4", "space_group": "I4/m", "property": "surface energy and work function", "of": {"face": "(1 0 0)", "terminations": ["BaSrIn, with Ba at 0.24 Å beneath it as cut", "Ba, with BaSrIn at 1.51 Å beneath it as cut"]}, "method": {"name": "r²SCAN on a slab", "program": "dft", "known_error": "In our r²SCAN tests on four faces of Fe and Ni, work functions were 0.25 to 1.0 eV too low, and Fe's mean surface energy matched measurement; other magnets' are untested."}, "notes": ["The slab was started in the crystal's magnetic order, and no other was tried at the face.", "The surface stress is rough: in our test on one face of a metal, it went from 0.8 to 1.9 N/m with the mesh and the thickness.", "The cut breaks 7.3 Ba–Sr (4.20 to 4.27 Å), 4.9 Ba–Ba (4.47 Å), 4.9 Ba–In (3.56 to 3.58 Å), 4.9 Sr–In (4.25 Å) and 2.4 Sr–Sr (4.21 Å) bonds per nm², for the two new faces together.", "The slab's two sides differ, so its energy and stress are their means, and any pair of numbers is in the order of the terminations.", "The slab is bare and stoichiometric. A learned potential (PET-OMat) chose its cut and starting positions, from which r²SCAN relaxed it, with its middle held. A reconstruction may have been missed, and no other thickness was tried."], "caution": "The crystal's structure or ground state is in some doubt; see the notes after the results.", "structure": {"cell": {"a": 13.822, "c": 5.928}, "sites": [["Ba", "2a", 0, 0, 0], ["Ba", "8h", 0.1149, 0.3733, 0], ["Sr", "8h", 0.3143, 0.6095, 0], ["In", "8h", 0.1042, 0.7627, 0]], "relaxed_in": "r²SCAN", "starting_structure": "a calculated one, made by putting other elements into a structure from the Materials Project or the Crystallography Open Database and relaxing it with the learned potential PET-OMat", "slab": {"atoms": 26, "thickness_A": 13.8, "surface_cell": {"a": 5.93, "b": 13.82, "gamma": 90.0}}}, "values": {"mean_surface_energy_J_per_m2": 0.42, "work_function_eV": [2.52, 2.29], "mean_tensile_surface_stress_averaged_over_directions_N_per_m": 0.3, "outer_atoms_move_out_from_slab_middle_A": [{"In": -0.53, "Sr": -0.18, "Ba": -0.04}, {"Ba": 0.01}]}, "ground_state": {"method": "r²SCAN", "program": "dft", "energy_above_hull_meV_per_atom": 21, "magnetic_order": "ferromagnetic", "kind_of_order_is_decided_in_this_method": false}, "notes_on_the_results": {"notes": ["Another cut of this face gives 0.43 J/m².", "The remaining notes are on the crystal's structure and ground state.", "The magnetic order is undecided, since a rougher run with opposed spins, which are slight within the atomic spheres, ended near or below parallel spins and wasn't followed up. DFT often gives a metal weak moments that the real one lacks, so this one's may not be real."]}, "run_times": {"this_property": ["The learned potential PET-OMat, first guess at the structure, which DFT may not use (13 atoms): 15 s on 4 vCPUs (Intel Xeon).", "The learned potential PET-OMat, screening and relaxations of candidate slabs, 3 runs (at most 96 atoms): from 47 s (1 face) to 3.2 min (13 faces) on 16 vCPUs (AMD EPYC), summing to 5.2 min.", "r²SCAN relaxation in a fixed cell, 6 runs (spin-polarised, cell with vacuum): from 5.8 min (26 atoms, 28 k-points, 5 steps) to 21 min (26 atoms, 28 k-points, 7 steps) on 16 vCPUs, summing to 84 min.", "r²SCAN single point, 10 runs (spin-polarised): from 2.6 min (13 atoms, 400 k-points) to 27 min (26 atoms, 60 k-points, cell with vacuum) on 16 vCPUs (Intel Xeon), summing to 1.9 h.", "Together these used 54 vCPU-hours.", "These runs were for 6 cuts of its faces together."]}}